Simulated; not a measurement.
{"formula": "Sr2H2Po", "space_group": "I4/mmm", "property": "refractive index and optical absorption", "method": {"name": "r²SCAN with spin–orbit coupling, by independent particles, with the shift that would give HSE06's gap without the coupling, and without excitons, local fields or phonons", "program": "dft", "known_error": "In our tests it missed 15 measured gaps of compounds of Tl, Pb or Bi by 0.4 eV on average, mostly too low, and eight refractive indices were 4% too high."}, "notes": ["Each transition is smeared by 0.1 eV, which limits how well an onset is placed.", "The remaining notes are on the crystal's structure and ground state.", "Nearly all the compounds of Po from which the hull is built are copies of like elements' compounds, so a missing competing phase is likelier than usual.", "Without spin–orbit coupling, the gap in r²SCAN of a compound of Pb, Bi or Po can be far wider than the real one, as it is in PbTe and Bi₂Te₃.", "With spin–orbit coupling a gap in r²SCAN is usually too narrow, so it needn't be nearer the real one than the gap without."], "caution": "Some of these results are doubtful; see the notes after them.", "values": {"refractive_index_at_long_wavelengths": 2.43, "electronic_permittivity": 5.9, "refractive_index_at_589_nm": 2.79, "refractive_index_at_589_nm_by_polarisation": {"across c": 2.7, "along c": 2.96}, "birefringence_at_long_wavelengths": 0.033, "birefringence_at_589_nm": 0.259, "abbe_number": null, "onset_of_direct_absorption_at_1_per_μm_eV": 1.99, "onset_above_band_gap_eV": 0.53, "onset_of_direct_absorption_at_10_per_μm_eV": 2.93, "direct_absorption_at_589_nm_per_μm": 2.4, "efficiency_of_an_ideal_solar_cell_0.5_μm_thick_by_direct_absorption_percent": 16.7}, "structure": {"cell": {"a": 4.247, "c": 13.07}, "sites": [["Sr", "4e", 0, 0, 0.3508], ["H", "4d", 0, 0.5, 0.25], ["Po", "2a", 0, 0, 0]], "relaxed_in": "r²SCAN", "starting_structure": "a guess, made by putting other elements into another crystal's structure, with its cell estimated from like compounds, by learned potentials and a fit to DFT's volumes"}, "ground_state": {"method": "r²SCAN", "program": "dft", "energy_above_hull_meV_per_atom": 0, "magnetic_order": "none"}, "notes_on_the_results": {"notes": ["Every transition is moved up by 0.31 eV, which without the coupling would make the least direct gap 2.29 eV, as in HSE06. The coupling narrows r²SCAN's least direct gap by 0.66 eV, to 1.32 eV, which the shift makes 1.63 eV. It narrows r²SCAN's band gap by 0.43 eV, and the same change turns the 1.90 eV in HSE06 into 1.47 eV.", "Direct absorption that is under 1 per μm, but can still matter in a thick piece, begins at the least direct gap of 1.63 eV. The absorption at 589 nm is rough: near that height above the edge, a sum on this k-mesh without the coupling is up to 40% off the converged absorption. The absorption that is given below without the coupling is the converged one.", "Some polarisation reaches 1 per μm at 1.92 eV, and at 2.28 eV all of them do, a spread of 0.36 eV. By axis, it is first reached at 2.28 eV across c and 1.92 eV along c.", "Up to 9 eV, the mean ε₂, smoothed by 0.1 eV, has peaks of 8.6 at 4.4 eV and 6.5 at 6.4 eV.", "Light of 589 nm lies above the direct gap, so the index there is the real part of a complex one, which we haven't tested and which can change fast with the wavelength. The mean index rises by 0.1471 from 656 to 486 nm, for an Abbe number of 12.1, which doesn't count, since the crystal absorbs at or near those wavelengths.", "Sunlight (AM1.5G) offers 30.2 mA/cm² above the band gap of 1.47 eV, of which a film 500 nm thick on a mirror, with no reflection at its front, absorbs 15.7 by direct transitions. With only the radiative loss of a perfect absorber with that gap, a film's efficiency would be 16.7%.", "Without the coupling, by the same functional and shift, absorption would reach 1 per μm at 2.63 eV, which is 0.73 eV above its band gap of 1.90 eV; the index at 589 nm would be 2.61; a film's efficiency would be 7.9%."]}, "run_times": {"this_property": ["r²SCAN single point (5 atoms, 72 k-points): 4 s on 4 vCPUs (Intel Xeon).", "HSE06 single point (5 atoms, 72 k-points): 5 s on 16 vCPUs (AMD EPYC).", "r²SCAN+SOC single point with band energies (5 atoms, 72 k-points, with a search for the band edges over many further k-points): 30 s on 16 vCPUs (Intel Xeon).", "r²SCAN+SOC single point with independent-particle optics (5 atoms, 147 k-points, 31,752-point k-mesh for the optics, 66 empty bands): 15 min on 32 vCPUs (Intel Xeon).", "r²SCAN single point with independent-particle optics (5 atoms, 147 k-points, 31,752-point k-mesh for the optics, 33 empty bands): 2.5 min on 16 vCPUs (AMD EPYC).", "r²SCAN single point with independent-particle optics (5 atoms, 147 k-points, 33 empty bands, k·p interpolation between the k-points): 42 s on 4 vCPUs (Intel Xeon).", "Together these used 9.0 vCPU-hours."]}}